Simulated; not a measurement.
{"formula": "Cs2RbMnCl6", "space_group": "I4/mmm", "property": "Bader charges", "method": {"name": "r²SCAN+U+rVV10 (U = 1.7 eV on Mn), with Bader's analysis of the density", "program": "our DFT code", "known_error": "In our tests on over 100 crystals, our DFT code's and VASP's mean charges of an element differed by 0.01 e in the median, and by about 0.3 e at most, in perchlorates, where our DFT code's match a calculation with all the electrons."}, "notes": ["Sites are numbered by element in the order of the structure's list, and are given only where an element's atoms differ by 0.05 e or more.", "A Bader charge is not an oxidation state: in a salt it's usually smaller, and in an alloy it also counts how the atoms share the space.", "Our own script averages the atoms' charges, and gives any maximum of the density on a bond between two like atoms of a non-metal or metalloid to those atoms.", "The remaining notes are on the crystal's structure and ground state.", "In our tests on five chlorides and bromides, the gap in r²SCAN with a U was up to 1.5 eV too narrow.", "r²SCAN+U+rVV10 can choose the wrong magnetic order, or give one to a crystal that really has none."], "caution": "The crystal's structure or ground state is in some doubt; see the notes after the results.", "structure": {"cell": {"a": 7.54, "c": 11.209}, "sites": [["Cs", "4d", 0, 0.5, 0.25], ["Rb", "2a", 0, 0, 0], ["Mn", "2b", 0, 0, 0.5], ["Cl", "4e", 0, 0, 0.2712], ["Cl", "8h", 0.2836, 0.2836, 0]], "relaxed_in": "r²SCAN+U+rVV10 (U = 1.7 eV on Mn)", "starting_structure": "a calculated one from the Open Quantum Materials Database"}, "values": {"mean_charges_e": {"Cs": 0.89, "Rb": 0.84, "Mn": 1.63, "Cl": -0.71}, "charges_of_unlike_sites_e": {"Cl1": -0.8, "Cl2": -0.67}, "mean_basin_volumes_Å3": {"Cs": 41.2, "Rb": 24.8, "Mn": 9.3, "Cl": 33.6}}, "ground_state": {"method": "r²SCAN+U+rVV10", "program": "our DFT code", "energy_above_hull_meV_per_atom": 33, "magnetic_order": "ferromagnetic", "kind_of_order_is_decided_in_this_method": false}, "notes_on_the_results": {"notes": ["The remaining notes are on the crystal's structure and ground state.", "The magnetic order is undecided, since the lowest states are too close to rank with confidence. The spins lie 7.5 Å or more apart and hardly couple, so they would be paramagnetic at all but the lowest temperatures.", "The gap depends on the order: in r²SCAN+U+rVV10 and on the same k-points, another state, with opposed spins and no net moment, has a gap that is 0.08 eV wider."]}, "run_times": {"this_property": ["Our DFT code, r²SCAN+U+rVV10 single point with Bader charges (10 atoms, 128 k-points, spin-polarised): 2.8 min on 4 vCPUs (Intel Xeon)."]}}